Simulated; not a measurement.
{"formula": "MnPdPtGa", "space_group": "I-4m2", "property": "plasma frequency and Fermi velocity", "method": {"name": "r²SCAN", "program": "The DFT code and BoltzTraP2 26.3.1", "known_error": "In our tests on 28 metals, its plasma frequencies missed the measured ones by 13% in the median and were mostly too high, most of all in the magnets Fe and FeSn, at 1.7 and 2.6 times the measured."}, "notes": ["BoltzTraP2 interpolated the bands from 520 irreducible k-points. The sums over the Fermi surface are at 300 K, without spin–orbit coupling. The plasma frequency is Drude's, unscreened. All electrons are taken to have one mean free path λ, which isn't calculated. Correlations that make electrons heavier are left out.", "These are the figures of the magnetic order that is given, and can change much with that order.", "The remaining notes are on the crystal's structure and ground state.", "r²SCAN can give a metal moments that are too large, or that the real one lacks, and can choose the wrong order."], "caution": "The crystal's structure or ground state is in some doubt; see the notes after the results.", "structure": {"cell": {"a": 4.528, "c": 5.733}, "sites": [["Mn", "2a", 0, 0, 0], ["Pd", "2c", 0, 0.5, 0.25], ["Pt", "2d", 0, 0.5, 0.75], ["Ga", "2b", 0, 0, 0.5]], "relaxed_in": "r²SCAN", "starting_structure": "a calculated one from the Alexandria database"}, "values": {"plasma_frequency_eV": 4.52, "rms_fermi_velocity_1e5_m_per_s": 6.51, "resistivity_times_mean_free_path_1e-16_ohm_m2": 16.4, "lowest_plasma_frequency_eV": 2.66, "highest_plasma_frequency_eV": 5.2, "resistivity_times_mean_free_path_along_best_axis_1e-16_ohm_m2": 12.7, "resistivity_times_mean_free_path_along_worst_axis_1e-16_ohm_m2": 39.8}, "ground_state": {"method": "r²SCAN", "program": "dft", "energy_above_hull_meV_per_atom": 54, "magnetic_order": "antiferromagnetic"}, "notes_on_the_results": {"notes": ["The plasma frequency is 5.20 eV in the ab plane and 2.66 along c, with a root mean square of 4.52. On their own k-mesh, these sums have 0.27 states per eV and atom at the Fermi level.", "The resistivity times λ is 12.7 × 10⁻¹⁶ Ω m² in the ab plane and 39.8 along c, with a harmonic mean of 16.4.", "The remaining notes are on the crystal's structure and ground state.", "The crystal's relaxation began in space group F-43m with 4 atoms in the primitive cell, and didn't keep that symmetry.", "Against the structure on which the magnetic orders were first compared, the lowest one's relaxation strains the crystal by up to 7.4%."]}, "run_times": {"this_property": ["r²SCAN single point with band energies, 8 runs (16 atoms, 1,024 k-points, spin-polarised): from 57 s (bands at 39 k-points) to 2.0 min (bands at 320 k-points) on 16 vCPUs (AMD EPYC), summing to 12 min.", "BoltzTraP2, band interpolation and Boltzmann transport, 4 runs (16 atoms, 14 bands): from 6 s (39 irreducible k-points) to 10 s (520 irreducible k-points) on 4 vCPUs (AMD EPYC), summing to 30 s.", "Together these used 3.3 vCPU-hours."]}}